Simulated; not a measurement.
{"formula": "CdGeP2", "space_group": "I-42d", "property": "the electronic and static permittivities, Born charges and optical vibrations at Γ", "method": {"name": "the dielectric response, starting from the crystal as relaxed in r²SCANh", "program": "our DFT code", "run_in": "r²SCANh", "by_quantity": ["birefringence: r²SCANh, of the electrons alone, at long wavelengths; in size", "refractive index: r²SCANh, of the electrons alone, at long wavelengths"], "in_general": "Perturbation theory gives the electronic permittivity and, except in most magnets, the Born charges. Where it can't take the ground state's functional, another stands in. Harmonic vibrations give the ions' part. Against measurements, r²SCAN's electronic permittivity was typically 5% off (HSE06's 2%), at worst 31% high or 66% low, and the top frequency 3%. Across 120 crystals, r²SCAN's static permittivity was typically 4% off below 20, and 21% above. Our DFT code gives the electrons' response and force constants. A repeat uses VASP. Our own scripts take slopes where runs give only forces or Berry phases, impose symmetry and sum rules, find the modes, and apply Gonze and Lee's formulas.", "caveats": ["Our DFT code calculated the response to a field and the vibrations at Γ by perturbation theory in r²SCANh, for the relaxed crystal. The force constants come from a coarser k-mesh than usual, and are corrected by the change that r²SCAN shows between the two. The field's k-mesh was a little too coarse. So the response is corrected by two thirds of the change that r²SCAN shows from that mesh to a converged one, since HSE06's electronic permittivity changed by about that share in our tests."]}, "structure": {"cell": {"a": 5.75, "c": 10.799}, "sites": [["Cd", "4a", 0, 0, 0], ["Ge", "4b", 0, 0, 0.5], ["P", "8d", 0.2841, 0.25, 0.125]], "relaxed_in": "r²SCANh", "starting_structure": "a measured one from the Crystallography Open Database"}, "values": {"electronic_permittivity": 9.96, "static_permittivity": 12.3, "refractive_index": 3.157, "birefringence": 0.013, "lowest_optical_vibration_at_Γ_in_cm⁻¹": 67, "highest_vibration_at_Γ_without_the_longitudinal_shift_in_cm⁻¹": 392, "highest_vibration_at_Γ_with_the_longitudinal_shift_in_cm⁻¹": 403}, "notes_on_the_results": {"notes": ["Our DFT code calculated the response to a field and the vibrations at Γ by perturbation theory in r²SCANh, for the relaxed crystal. The force constants come from a coarser k-mesh than usual, and are corrected by the change that r²SCAN shows between the two. The field's k-mesh was a little too coarse. So the response is corrected by two thirds of the change that r²SCAN shows from that mesh to a converged one, since HSE06's electronic permittivity changed by about that share in our tests. Uncorrected, its mean is 9.84.", "Electronic permittivity ε∞, with the ions held: 9.94 in the plane of a and b and 10.02 along c, with a mean of 9.96. Well below the gap and above the vibrations, the mean gives a refractive index of 3.157, and the birefringence is 0.013, with the higher index for a field along c.", "Born charges in e, as means over directions: Cd +2.01 (principal values +1.71, +2.16 and +2.16), Ge +2.27, P −2.14.", "Static permittivity, with the ions free and the cell held: 12.3 in the plane of a and b and 12.2 along c, with a mean of 12.3. Of the 2.31 that the ions add to the mean, 0.65 comes from the vibration at 352 cm⁻¹ (kinetic energy 69% P and 29% Ge), 0.55 from that at 290 cm⁻¹ (82% P) and 0.31 from that at 286 cm⁻¹ (86% P and 13% Cd). The lowest vibration that adds 0.1 or more is at 123 cm⁻¹ (51% Ge, 33% Cd and 16% P), and adds 0.18. The polar vibrations' mean frequency, weighted by what each adds and taken over inverse squares, is 254 cm⁻¹. That leaves out those under 123 cm⁻¹, which together add only 0.04.", "Optical vibrations at Γ, without the longitudinal shift, in cm⁻¹: 67* (×2), 86, 91*, 123* (×2), 182* (×2), 226, 286* (×2), 290*, 300, 318, 352* (×2), 357, 371, 380* (×2), 392*. Those marked * are infrared-active. The lowest one's kinetic energy is 80% Cd and 14% P, and the highest one's 81% P and 19% Ge. With the field that a long polar wave brings, the highest frequency in any direction is 403 cm⁻¹."]}, "run_times": {"this_calculation": ["Our DFT code, r²SCANh DFPT Γ-point phonons with their ground state (8 atoms, 32 k-points): 4.2 min on 16 vCPUs (AMD EPYC).", "Our DFT code, r²SCAN DFPT Γ-point phonons with their ground state (8 atoms, 32 k-points): 73 s on 4 vCPUs (AMD EPYC).", "Our DFT code, r²SCAN DFPT Γ-point phonons with their ground state (8 atoms, 147 k-points): 66 s on 16 vCPUs (AMD EPYC).", "Our DFT code, r²SCANh single point (8 atoms, 75 k-points): 29 s on 16 vCPUs (AMD EPYC).", "Our DFT code, r²SCANh DFPT permittivity and Born charges with their ground state, 2 runs (8 atoms): 5.0 min (75 k-points) and 6.3 min (6×6×6 k-mesh) on 32 vCPUs.", "Our DFT code, r²SCAN DFPT permittivity and Born charges with their ground state (8 atoms, 75 k-points): 84 s on 4 vCPUs (AMD EPYC).", "Our DFT code, r²SCAN DFPT permittivity and Born charges with their ground state, 3 runs (8 atoms): from 61 s (6×6×6 k-mesh) to 5.4 min (600 k-points, 1,152-point non-uniform k-mesh for the field's response in a reduced basis) on 16 vCPUs, summing to 9.2 min.", "Together these used 10 vCPU-hours."]}}